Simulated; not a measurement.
{"series": "Permittivity and gap: perovskite BaTiO₃ with n times 1 Ca for Ba and 1 Zr for Ti, with its cations in a quasi-random order, stress-free", "what_changes": "the share", "about": "These values are gathered from the members' own records, and the series may have further members that aren't given here. A pair of members is compared in the methods that have both. The methods disagree on it if two put it in opposite orders, each by more than any stated margin, and it's otherwise too close to tell if one is within that margin. Signs are counted likewise. A percentage is null where the mean size is within the margin. Agreement between methods doesn't show that they're right.", "quantities": [{"quantity": "1000 over the mean static permittivity", "methods_and_checks": [{"for": ["n = 0"], "about": "DFT in VASP at 0 K, in small ordered cells, from structures that the learned potential PET-MAD proposed. Each functional has its own relaxations. A ferroelectric cell's permittivity is that of one frozen domain. So a dopant or strain that makes it more polar can lower it here, and yet raise it at room temperature, by bringing the Curie point nearer. No such permittivity has a check against measurements. Of the checks against measurements that bear on such cells, r²SCAN+rVV10 passed 2 and missed 2, as the members' records say."}, {"for": ["n = 1 in 8 formula units, Ba₇CaTi₇ZrO₂₄", "n = 2 in 8 formula units, Ba₆Ca₂Ti₆Zr₂O₂₄", "n = 4 in 8 formula units, Ba₄Ca₄Ti₄Zr₄O₂₄"], "about": "DFT in VASP at 0 K, in small ordered cells, from structures that the learned potential PET-MAD proposed. Each functional has its own relaxations. A ferroelectric cell's permittivity is that of one frozen domain. So a dopant or strain that makes it more polar can lower it here, and yet raise it at room temperature, by bringing the Curie point nearer. No such permittivity has a check against measurements. Of the checks against measurements that bear on such cells, r²SCAN+rVV10 passed 2 and missed 3, as the members' records say. It missed the check of changes with doping and alloying. A doped cell is one arrangement in one shape of cell, either of which can decide the sign of a change."}, {"for": ["n = 6 in 8 formula units, Ba₂Ca₆Ti₂Zr₆O₂₄"], "about": "DFT in VASP at 0 K, in small ordered cells, from structures that the learned potential PET-MAD proposed. Each functional has its own relaxations. A ferroelectric cell's permittivity is that of one frozen domain. So a dopant or strain that makes it more polar can lower it here, and yet raise it at room temperature, by bringing the Curie point nearer. No such permittivity has a check against measurements. Of the checks against measurements that bear on such cells, r²SCAN+rVV10 passed 2 and missed 1, as the members' records say. It missed the check of changes with doping and alloying. A doped cell is one arrangement in one shape of cell, either of which can decide the sign of a change."}], "members": [{"member": "n = 0", "note": "By formal charges, its ions' shifts give a polarisation in µC/cm² of 23.4 in r²SCAN+rVV10, 22.7 in PBEsol and 17.7 in the LDA. Its own record lists a doubt.", "r²SCAN+rVV10": 20.5, "PBEsol": 17.9, "LDA": 11.2}, {"member": "n = 1 in 8 formula units, Ba₇CaTi₇ZrO₂₄", "note": "By formal charges, its ions' shifts give a polarisation in µC/cm² of 23.8 in r²SCAN+rVV10, 24.5 in PBEsol and 21.9 in the LDA. Its own record lists a doubt.", "r²SCAN+rVV10": 20.2, "PBEsol": 17.1, "LDA": 13.5}, {"member": "n = 2 in 8 formula units, Ba₆Ca₂Ti₆Zr₂O₂₄", "note": "As the cell repeats, its added Ca and Zr atoms form endless rows of sites under 4 Å apart. By formal charges, its ions' shifts give a polarisation in µC/cm² of 30.7 in r²SCAN+rVV10, 33.1 in PBEsol and 29.4 in the LDA. Its own record lists a doubt.", "r²SCAN+rVV10": 20.9, "PBEsol": 19.2, "LDA": 8.1}, {"member": "n = 4 in 8 formula units, Ba₄Ca₄Ti₄Zr₄O₂₄", "note": "As the cell repeats, its added Ca and Zr atoms form an endless network of sites under 4 Å apart. Its own record lists a doubt."}, {"member": "n = 6 in 8 formula units, Ba₂Ca₆Ti₂Zr₆O₂₄", "note": "As the cell repeats, its remaining Ba and Ti atoms form endless rows of sites under 4 Å apart. Its own record lists a doubt."}]}, {"quantity": "the permittivity between fields of ±1 MV/cm along the most polarisable axis", "methods_and_checks": [{"for": ["n = 0"], "about": "DFT in VASP at 0 K, in small ordered cells, from structures that the learned potential PET-MAD proposed. Each functional has its own relaxations. Of the checks against measurements that bear on such cells, r²SCAN+rVV10 passed none and missed 1, as the members' records say."}, {"for": ["n = 1 in 8 formula units, Ba₇CaTi₇ZrO₂₄", "n = 2 in 8 formula units, Ba₆Ca₂Ti₆Zr₂O₂₄", "n = 4 in 8 formula units, Ba₄Ca₄Ti₄Zr₄O₂₄"], "about": "DFT in VASP at 0 K, in small ordered cells, from structures that the learned potential PET-MAD proposed. Each functional has its own relaxations. Of the checks against measurements that bear on such cells, r²SCAN+rVV10 passed none and missed 1, as the members' records say. A doped cell is one arrangement in one shape of cell, either of which can decide the sign of a change."}, {"for": ["n = 6 in 8 formula units, Ba₂Ca₆Ti₂Zr₆O₂₄"], "about": "DFT in VASP at 0 K, in small ordered cells, from structures that the learned potential PET-MAD proposed. Each functional has its own relaxations. For such cells it has no check against measurements. A doped cell is one arrangement in one shape of cell, either of which can decide the sign of a change."}], "members": [{"member": "n = 0", "note": "The field switches it in the LDA. Its own record lists a doubt.", "r²SCAN+rVV10": 53.4, "PBEsol": 66.4, "LDA": 259.0}, {"member": "n = 1 in 8 formula units, Ba₇CaTi₇ZrO₂₄", "note": "Its own record lists a doubt.", "r²SCAN+rVV10": 51.8, "PBEsol": 60.6, "LDA": 102.0}, {"member": "n = 2 in 8 formula units, Ba₆Ca₂Ti₆Zr₂O₂₄", "note": "As the cell repeats, its added Ca and Zr atoms form endless rows of sites under 4 Å apart. The field switches it in the LDA. Its own record lists a doubt.", "r²SCAN+rVV10": 148.0, "PBEsol": 143.0, "LDA": 138.0}, {"member": "n = 4 in 8 formula units, Ba₄Ca₄Ti₄Zr₄O₂₄", "note": "As the cell repeats, its added Ca and Zr atoms form an endless network of sites under 4 Å apart. The field switches it in r²SCAN+rVV10 and PBEsol. Its own record lists a doubt."}, {"member": "n = 6 in 8 formula units, Ba₂Ca₆Ti₂Zr₆O₂₄", "note": "As the cell repeats, its remaining Ba and Ti atoms form endless rows of sites under 4 Å apart. Its own record lists a doubt."}]}, {"quantity": "the gap, in eV", "methods_and_checks": [{"for": ["n = 0"], "about": "DFT in VASP at 0 K, in small ordered cells, from structures that the learned potential PET-MAD proposed. Each functional has its own relaxations, but for the hybrids and any G₀W₀, which are on the r²SCAN+rVV10 structures. Of the checks against measurements that bear on such cells, HSE06 passed 1 and missed none, as the members' records say."}, {"for": ["n = 1 in 8 formula units, Ba₇CaTi₇ZrO₂₄", "n = 2 in 8 formula units, Ba₆Ca₂Ti₆Zr₂O₂₄", "n = 4 in 8 formula units, Ba₄Ca₄Ti₄Zr₄O₂₄", "n = 6 in 8 formula units, Ba₂Ca₆Ti₂Zr₆O₂₄"], "about": "DFT in VASP at 0 K, in small ordered cells, from structures that the learned potential PET-MAD proposed. Each functional has its own relaxations, but for the hybrids and any G₀W₀, which are on the r²SCAN+rVV10 structures. Of the checks against measurements that bear on such cells, HSE06 passed 1 and missed none, as the members' records say. A doped cell is one arrangement in one shape of cell, either of which can decide the sign of a change."}], "members": [{"member": "n = 0", "note": "Its own record lists a doubt.", "r²SCAN+rVV10": 2.75, "PBEsol": 2.32, "LDA": 2.13, "HSE06": 3.87, "dielectric-dependent hybrid": 3.88, "G₀W₀": 4.3}, {"member": "n = 1 in 8 formula units, Ba₇CaTi₇ZrO₂₄", "note": "Its own record lists a doubt.", "r²SCAN+rVV10": 2.85, "PBEsol": 2.44, "LDA": 2.3, "HSE06": 3.99, "dielectric-dependent hybrid": 4.06}, {"member": "n = 2 in 8 formula units, Ba₆Ca₂Ti₆Zr₂O₂₄", "note": "As the cell repeats, its added Ca and Zr atoms form endless rows of sites under 4 Å apart. Its own record lists a doubt.", "r²SCAN+rVV10": 2.83, "PBEsol": 2.39, "LDA": 2.27, "HSE06": 3.96, "dielectric-dependent hybrid": 4.1}, {"member": "n = 4 in 8 formula units, Ba₄Ca₄Ti₄Zr₄O₂₄", "note": "As the cell repeats, its added Ca and Zr atoms form an endless network of sites under 4 Å apart. Its own record lists a doubt.", "r²SCAN+rVV10": 2.99, "PBEsol": 2.6, "LDA": 2.54, "HSE06": 4.14, "dielectric-dependent hybrid": 4.35}, {"member": "n = 6 in 8 formula units, Ba₂Ca₆Ti₂Zr₆O₂₄", "note": "As the cell repeats, its remaining Ba and Ti atoms form endless rows of sites under 4 Å apart. Its own record lists a doubt.", "r²SCAN+rVV10": 3.65, "PBEsol": 3.19, "LDA": 3.17, "HSE06": 4.81, "dielectric-dependent hybrid": 5.11}], "agreement": {"margin": 0.02, "all methods": {"on_each_member's_sign": {"agree": 5, "disagree": 0}, "on_each_pair's_order": {"agree": 9, "disagree": 1}}, "PBEsol against r²SCAN+rVV10": {"on_each_member's_sign": {"agree": 5, "disagree": 0}, "on_each_pair's_order": {"agree": 9, "disagree": 0, "too_close_to_tell": 1}, "mean_difference": -0.426, "mean_absolute_difference_as_percent_of_the_mean_size": 14.1, "mean_absolute_difference_in_changes_between_members_as_percent_of_their_mean_size": 8.7}, "LDA against r²SCAN+rVV10": {"on_each_member's_sign": {"agree": 5, "disagree": 0}, "on_each_pair's_order": {"agree": 9, "disagree": 0, "too_close_to_tell": 1}, "mean_difference": -0.532, "mean_absolute_difference_as_percent_of_the_mean_size": 17.7, "mean_absolute_difference_in_changes_between_members_as_percent_of_their_mean_size": 21.4}, "HSE06 against r²SCAN+rVV10": {"on_each_member's_sign": {"agree": 5, "disagree": 0}, "on_each_pair's_order": {"agree": 9, "disagree": 0, "too_close_to_tell": 1}, "mean_difference": 1.14, "mean_absolute_difference_as_percent_of_the_mean_size": 37.8, "mean_absolute_difference_in_changes_between_members_as_percent_of_their_mean_size": 5.1}, "dielectric-dependent hybrid against r²SCAN+rVV10": {"on_each_member's_sign": {"agree": 5, "disagree": 0}, "on_each_pair's_order": {"agree": 9, "disagree": 0, "too_close_to_tell": 1}, "mean_difference": 1.29, "mean_absolute_difference_as_percent_of_the_mean_size": 42.7, "mean_absolute_difference_in_changes_between_members_as_percent_of_their_mean_size": 41.3}}}]}